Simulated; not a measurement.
{"formula": "BaMgCuGa", "space_group": "R3m", "property": "magnetic ground state among collinear orders", "method": {"name": "r²SCAN", "program": "dft", "known_error": "On metals with no moment on V to Ni or in an f shell in our tests, it told rightly whether a magnet has a net moment or is an antiferromagnet in 4 of 7, gave moments to 7 of 18 that have no magnetic order, and made weak magnets' moments several times too large. Its competing phases and elements may have used any of our builds. Put on one zero, their energies agreed within 0.13 meV per atom in nine of ten, but about one magnetic run in fifty ended in another state."}, "notes": ["The polarisation is averaged over about 0.1 eV.", "This is the lowest state found from two collinear starts."], "caution": "Some of these results are doubtful; see the notes after them.", "structure": {"cell": {"a": 4.556, "c": 17.717}, "sites": [["Ba", "3a", 0, 0, 0], ["Mg", "3a", 0, 0, 0.4935], ["Cu", "3a", 0, 0, 0.8213], ["Ga", "3a", 0, 0, 0.1959]], "relaxed_in": "r²SCAN", "starting_structure": "a calculated one from the Alexandria database"}, "values": {"magnetic_order": "ferromagnetic", "kind_of_order_is_decided_in_this_method": false, "net_moment_μB_per_formula_unit": 0.17, "magnetisation_T": 0.018, "spin_polarisation_at_fermi_level_percent": 28}, "ground_state": {"method": "r²SCAN", "program": "dft", "energy_above_hull_meV_per_atom": 98}, "notes_on_the_results": {"notes": ["The magnetic order is undecided, since no order with opposed spins was tried. The values are for parallel spins. The moment lies between the atoms. DFT often gives a metal weak moments that the real one lacks, so this one's may not be real."]}}